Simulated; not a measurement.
{"formula": "Sm2Ti2O5S2", "space_group": "I4/mmm", "property": "band gap under pressure", "method": {"name": "r²SCAN, from cells of slightly less and more volume with the shape and atoms relaxed, at 0 K", "program": "our DFT code", "known_error": "In our tests of r²SCAN on nine mostly stiff crystals without moments, the gap's dE/d ln V was on average 1.0 eV from the measured one and its dE/dP 7 meV per GPa, though a soft crystal's error per GPa can be many times that; none of those tests used our PAW files with 4f in the core."}, "notes": ["With 4f held in the core, the band edges are those of the other electrons, and the real crystal may have a 4f level between them.", "The remaining notes are on the crystal's structure and ground state.", "Sm is calculated as trivalent, with its 4f electrons held in the core, so their moment and levels are left out. Its PAW file is pslibrary's, regenerated with an added f projector that was set by agreement with VASP.", "Sm's empty 4f level may really lie below the conduction band, and narrow the gap.", "The gap in r²SCAN is typically 20 to 30% too narrow, by our tests."], "caution": "Some of these results are doubtful; see the notes after them.", "values": {"gap_slope_with_pressure_meV_per_GPa": 2.6, "gap_slope_with_log_volume_eV": -0.35, "least_direct_gap_slope_with_log_volume_eV": -0.35, "hydrostatic_bulk_modulus_GPa": 138}, "structure": {"cell": {"a": 3.816, "c": 23.136}, "sites": [["Sm", "4e", 0, 0, 0.3344], ["Ti", "4e", 0, 0, 0.0776], ["O", "2a", 0, 0, 0], ["O", "8g", 0, 0.5, 0.0972], ["S", "4e", 0, 0, 0.2038]], "relaxed_in": "r²SCAN", "starting_structure": "a measured one from the Crystallography Open Database"}, "ground_state": {"method": "r²SCAN", "program": "our DFT code", "energy_above_hull_meV_per_atom": 0, "band_gap_eV": 1.15, "magnetic_order_without_4f_moments": "none"}, "repeats": [{"of": "a calculation under pressure", "report": ["This is VASP's calculation of the response to pressure, in r²SCAN, after the crystal was relaxed again.", "Under pressure: with 2% less and more volume (steps of 0.02 in ln V), and the shape and atoms relaxed, the pressure changes by +2.91 and −2.56 GPa, which is a bulk modulus of 137 GPa.", "The r²SCAN gap changes by +9 meV when squeezed and by −5 meV when stretched, so dE/d ln V is −0.34 eV and dE/dP is 2.5 meV per GPa.", "The gap stays direct, so the least direct gap has the same slope.", "To allow for noise, this repeat takes a kink 1.5 times as large as a first run would. It may leave a strained cell's shape less fully relaxed, and doesn't refine its search for the band edges.", "The f projector that our DFT code uses for Sm was set by agreement with VASP, so the two codes aren't wholly independent here."], "run_times": {"this_calculation": ["The learned potential PET-OMat, finite-difference Hessian to precondition DFT's relaxation, 4 runs (11 atoms): 9 to 11 s each on 4 vCPUs (Intel Xeon), summing to 40 s."]}}], "notes_on_the_results": {"notes": ["With 2% less and more volume (steps of 0.02 in ln V), and the shape and atoms relaxed, the pressure changes by +2.94 and −2.57 GPa, which is a bulk modulus of 138 GPa. Each 1% of volume changes a by 0.25% and c by 0.51%.", "The r²SCAN gap changes by +10 meV when squeezed and by −4 meV when stretched, so dE/d ln V is −0.35 eV and dE/dP is 2.6 meV per GPa. The two sides differ, so that slope is rough.", "The gap stays direct, so the least direct gap has nearly the same slope.", "A slope of under 1 eV in the volume is within the method's error, so even its sign is unsure."]}, "run_times": {"this_property": ["Our DFT code, r²SCAN relaxation in a fixed cell, 7 runs (11 atoms, 256 k-points): from 8 s (4 steps) to 14 s (2 steps) on 16 vCPUs (AMD EPYC), summing to 81 s.", "Our DFT code, r²SCAN single point with band energies, 3 runs (11 atoms, 49 k-points, bands at 29 k-points): 9 to 10 s each on 4 vCPUs (AMD EPYC), summing to 28 s.", "Together these used 23 vCPU-minutes."]}}